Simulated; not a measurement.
{"formula": "RbNa4Ag3F12", "space_group": "Im-3", "property": "Bader charges", "method": {"name": "r²SCAN, with Bader's analysis of the density", "program": "our DFT code", "known_error": "In our tests on over 100 crystals, our DFT code's and VASP's mean charges of an element differed by 0.01 e in the median, and by about 0.3 e at most, in perchlorates, where our DFT code's match a calculation with all the electrons."}, "notes": ["A Bader charge is not an oxidation state: in a salt it's usually smaller, and in an alloy it also counts how the atoms share the space.", "Our own script averages the atoms' charges, and gives any maximum of the density on a bond between two like atoms of a non-metal or metalloid to those atoms.", "Electrons between the atoms, as in an electride, count as an atom's unless the density has a maximum there.", "The remaining notes are on the crystal's structure and ground state.", "Without a U, r²SCAN can turn an insulating oxide or halide with moments into a metal.", "r²SCAN can give a metal moments that are too large, or that the real one lacks, and can choose the wrong order."], "caution": "The crystal's structure or ground state is in some doubt; see the notes after the results.", "values": {"mean_charges_e": {"Rb": 0.91, "Na": 0.9, "Ag": 1.31, "F": -0.7}, "mean_basin_volumes_Å3": {"Rb": 23.9, "Na": 7.7, "Ag": 16.4, "F": 15.0}}, "structure": {"cell": {"a": 8.277}, "sites": [["Rb", "2a", 0, 0, 0], ["Na", "8c", 0.25, 0.25, 0.25], ["Ag", "6b", 0, 0.5, 0.5], ["F", "24g", 0, 0.1694, 0.3227]], "relaxed_in": "r²SCAN", "starting_structure": "a calculated one from the Alexandria database"}, "ground_state": {"method": "r²SCAN", "program": "our DFT code", "energy_above_hull_meV_per_atom": 3, "magnetic_order": "ferromagnetic", "kind_of_order_is_decided_in_this_method": false}, "notes_on_the_results": {"notes": ["The remaining notes are on the crystal's structure and ground state.", "The magnetic order is undecided, since the lowest states are too close to rank with confidence.", "The ground state's Fermi level lies less than 0.1 eV above a gap of about 1.3 eV, with 2 electrons between them for every 20 atoms, and less than 0.1 eV below a gap of about 0.9 eV, with 1 hole between them for every 20 atoms."]}, "run_times": {"this_property": ["Our DFT code, r²SCAN single point with Bader charges (20 atoms, 8×8×8 k-mesh, spin-polarised): 30 s on 16 vCPUs (Intel Xeon)."]}}